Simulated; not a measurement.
{"formula": "LiSrGaF6", "space_group": "P-31c", "property": "band gap under pressure", "method": {"name": "r²SCAN, from cells of slightly less and more volume with the shape and atoms relaxed, at 0 K", "program": "dft", "known_error": "In our tests of r²SCAN on nine mostly stiff crystals without moments, the gap's dE/d ln V was on average 1.0 eV from the measured one and its dE/dP 7 meV per GPa, though a soft crystal's error per GPa can be many times that."}, "notes": ["The remaining notes are on the crystal's structure and ground state.", "The gap of a halide in r²SCAN is typically 25 to 35% too narrow, by our tests."], "structure": {"cell": {"a": 5.137, "c": 10.405}, "sites": [["Li", "2c", "1/3", "2/3", 0.25], ["Sr", "2b", 0, 0, 0], ["Ga", "2d", "2/3", "1/3", 0.25], ["F", "12i", 0.0176, 0.3786, 0.6462]], "relaxed_in": "r²SCAN", "starting_structure": "a calculated one from the Materials Project"}, "values": {"gap_slope_with_pressure_meV_per_GPa": 66.5, "gap_slope_with_log_volume_eV": -4.19, "least_direct_gap_slope_with_log_volume_eV": -4.39, "hydrostatic_bulk_modulus_GPa": 63.1}, "ground_state": {"method": "r²SCAN", "program": "dft", "energy_above_hull_meV_per_atom": 0, "band_gap_eV": 7.5, "magnetic_order": "none"}, "notes_on_the_results": {"notes": ["With 2% less and more volume (steps of 0.02 in ln V), and the shape and atoms relaxed, the pressure changes by +1.32 and −1.20 GPa, which is a bulk modulus of 63.1 GPa. Each 1% of volume changes a by 0.35% and c by 0.31%.", "The r²SCAN gap changes by +84 meV when squeezed and by −84 meV when stretched, so dE/d ln V is −4.19 eV and dE/dP is 66.5 meV per GPa.", "The least direct gap changes by +88 meV when squeezed and by −88 meV when stretched, so its dE/d ln V is −4.39 eV and its dE/dP is 69.6 meV per GPa."]}, "run_times": {"this_property": ["r²SCAN relaxation in a fixed cell, 5 runs (18 atoms, 256 k-points): from 8 s (1 step) to 15 s (3 steps) on 16 vCPUs (Intel Xeon), summing to 58 s.", "r²SCAN single point with band energies, 3 runs (18 atoms, 48 k-points, bands at 29 k-points): 18 to 19 s each on 4 vCPUs (Intel Xeon), summing to 55 s.", "Together these used 19 vCPU-minutes."]}}